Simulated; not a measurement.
{"formula": "Ba3Sr4(BO3)3F5", "space_group": "P6_3mc", "property": "orbital make-up of the electronic states", "method": {"name": "r²SCAN, with Löwdin's projections of the states", "program": "our DFT code", "known_error": "In our tests on 61 crystals, our DFT code and VASP agreed within 0.05 eV on a centre and 1 point on a share nine times in ten, but another choice of orbitals often changes a share by 10 to 60% of itself, and typically moves a centre by 0.1 eV, or by 0.3 for an early metal's d and 0.7 for a metal's p."}, "notes": ["Our DFT code projects the states on free atoms' orbitals, made orthogonal by Löwdin's method, and our own script averages over energy, so counts and shares are approximate.", "A shell's centre is the mean energy of the middle 80% of its filled states, over all its element's atoms, and its marks are the means around their 10% and 90% points. Its count includes its share of the bonds, so a formally empty shell has one too.", "What a shell has below the lowest energy that is counted, as in the 2s bands of N, O and F, is left out, so its count can be short.", "Energies are from the valence-band top, and states are counted down to −12 eV, or −17 for Ba 5p. A shell may have gaps between its marks, so its centre is a mean and needn't be a level. Weight in a distant band can pull a mark far out, and the centre too.", "The shares of the highest filled and the lowest empty state are means over any states that are degenerate with them. Those within 0.3 eV can differ, since a flatter band nearby can outweigh that state.", "The rest of the states lies in shells that aren't named, such as most elements' outer s, or in no orbital, as between the atoms. Most metals' empty p shells aren't projected on, so their neighbours' counts and shares take in part of that weight.", "The empty d shells of Ba and Sr are projected on for the shares, and not for the counts.", "The d shells of Ba and Sr are wide enough to take in part of the neighbours' states, so their weight in the filled states can be too high.", "These states are calculated without spin–orbit coupling, which would split Ba 5p.", "The remaining notes are on the crystal's structure and ground state.", "A crystal with this formula and space group has been made, but this one began from another, predicted structure, and needn't have the same arrangement of atoms.", "The gap in r²SCAN is typically 20 to 30% too narrow, by our tests."], "values": {"filled_shells": {"Ba 5p": {"electrons_per_atom": 5.9, "centre_eV": -10.89, "lower_mark_eV": -11.0, "upper_mark_eV": -10.2}, "B 2p": {"electrons_per_atom": 1.1, "centre_eV": -3.83, "lower_mark_eV": -4.7, "upper_mark_eV": -3.0}, "O 2p": {"electrons_per_atom": 5.1, "centre_eV": -2.15, "lower_mark_eV": -4.7, "upper_mark_eV": -0.3}, "F 2p": {"electrons_per_atom": 5.8, "centre_eV": -3.23, "lower_mark_eV": -4.1, "upper_mark_eV": -2.7}}, "shares_within_0.3_eV_of_the_valence_band_top_percent": {"O 2p": 93, "Sr 4d": 2, "Ba 5d": 2, "F 2p": 2, "the rest": 1}, "shares_within_0.3_eV_of_the_conduction_band_bottom_percent": {"Ba 5d": 66, "B 2p": 10, "O 2p": 7, "Sr 4d": 4, "F 2p": 3, "the rest": 11}, "shares_of_the_highest_filled_state_percent": {"O 2p": 96, "Sr 4d": 1, "Ba 5d": 1, "the rest": 2}, "shares_of_the_lowest_empty_state_percent": {"Ba 5d": 64, "B 2p": 13, "O 2p": 7, "Sr 4d": 6, "F 2p": 3, "the rest": 8}}, "structure": {"cell": {"a": 10.731, "c": 7.049}, "sites": [["Ba", "6c", 0.1409, 0.8591, 0], ["Sr", "2b", "1/3", "2/3", 0.2306], ["Sr", "6c", 0.4642, 0.5358, 0.6582], ["B", "6c", 0.1889, 0.8111, 0.4383], ["O", "6c", 0.1657, 0.8343, 0.6241], ["O", "12d", 0.0906, 0.402, 0.3444], ["F", "2a", 0, 0, 0.3994], ["F", "2b", "1/3", "2/3", 0.579], ["F", "6c", 0.4223, 0.5777, 0.9831]], "relaxed_in": "r²SCAN", "starting_structure": "a calculated one from the Materials Project"}, "ground_state": {"method": "r²SCAN", "program": "our DFT code", "energy_above_hull_meV_per_atom": 0, "magnetic_order": "none"}, "notes_on_the_results": {"notes": ["The highest energy at which Ba 5p holds most of the states is −10.70 eV, and the next band begins 5.30 eV above that."]}, "run_times": {"this_property": ["Our DFT code, r²SCAN single point with density of states, 2 runs (48 atoms, 36 k-points, 288-point k-mesh for the density of states): 4.5 min each on 16 vCPUs (Intel Xeon).", "Of these, the runs added for the analysis of the shells (methods run: r²SCAN) used 73 vCPU-minutes.", "Of these, the runs added for the analysis of the band edges (methods run: r²SCAN) used 71 vCPU-minutes.", "A calculation may also rest on runs that weren't added for it."]}}